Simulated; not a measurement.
{"formula": "Y4Rh3Cu", "space_group": "P4/mmm", "property": "optical response and colour of a metal", "method": {"name": "r²SCAN", "program": "dft", "known_error": "In our tests on 21 metals, its reflectance near 633 nm missed the measured one by 4 percentage points in the median, but by 19 to 28 in copper, TiN and AuAl₂, and in an earlier test by 38 in VN."}, "notes": ["The spectrum is that of independent particles, without local fields or spin–orbit coupling. The free electrons' damping isn't calculated, but taken as 0.1 eV. The transitions between bands are smeared by 0.1 eV, and their lifetimes, which would smooth peaks and dips, are left out.", "A reflectance is a flat surface's at normal incidence, and the colour is that of its mirror reflection in daylight. They and ε are means over polarisations. The film is free-standing and has that mean ε, and the sunlight is AM1.5G. The sphere is far smaller than the wavelength, and a value for a range is a mean over photon energy.", "The lowest plasmon is taken as the first energy at which ε₁ rises through zero with an ε₂ under 2, or under 5 if that zero is sharp. The strongest peak of energy loss can lie far higher. Over 8 eV ε₁ often grazes zero, so the plasmon can be many eV wide, and another zero could have counted. Its energy hasn't been tested against measurement."], "values": {"unscreened_plasma_energy_of_free_electrons_eV": 4.75, "polarisation_of_plasmon_and_onset": "none, as they are those of the mean ε", "lowest_plasmon_eV": 10.35, "interband_onset_eV": null, "reflectance_percent": {"450 nm": 38, "550 nm": 41, "633 nm": 52, "650 nm": 55}, "permittivity_at_633_nm": {"ε1": -4.0, "ε2": 9.3}, "interband_ε2": {"0.5 eV": 72, "0.75 eV": 45, "1 eV": 24, "1.25 eV": 18, "1.5 eV": 14, "2 eV": 8.9, "3 eV": 9.9, "5 eV": 9.2}, "plasmonic_quality_−ε1/ε2_at_633_nm": 0.43, "colour_CIELAB": {"L*": 72, "a*": 6, "b*": 6, "C*": 9}, "sunlight_absorbed_by_an_opaque_piece_percent": 40, "daylight_through_a_10_nm_film_percent": 43, "width_of_hyperbolic_range_eV": 0.0, "absorption_of_a_small_sphere_in_water_um2_per_um3": {"400 to 700 nm": 23, "700 to 1350 nm": 6.7}, "mean_interband_ε2_from_800_to_2500_nm": 31}, "structure": {"cell": {"a": 4.836, "c": 6.894}, "sites": [["Y", "4i", 0, 0.5, 0.2475], ["Rh", "1a", 0, 0, 0], ["Rh", "1b", 0, 0, 0.5], ["Rh", "1c", 0.5, 0.5, 0], ["Cu", "1d", 0.5, 0.5, 0.5]], "relaxed_in": "r²SCAN", "starting_structure": "a calculated one from the Alexandria database"}, "ground_state": {"method": "r²SCAN", "program": "dft", "energy_above_hull_meV_per_atom": 21, "magnetic_order": "none"}, "notes_on_the_results": {"notes": ["The free electrons' plasma energy is 4.75 eV (4.7 across c and 4.8 along c). The mean ε₁ first rises through zero at 2.32 eV, but with an ε₂ of 8.9 that is too damped to count as a plasmon. The lowest zero that is sharp, or has little loss, is the plasmon at 10.35 eV.", "Up to 8 eV, the mean ε₂ of the transitions between bands has a local peak of 11 at 4.4 eV. It is already over 1 at 0.3 eV, the lowest energy that is looked at, so no onset is given. A clear window, in which it stays under 1 just above the plasmon, is looked for only where the plasmon lies under 5 eV.", "At 633 nm, depending on the polarisation, it reflects 53% across c and 51% along c, a contrast of 2 points.", "The absorption of a small sphere of it in water has no strong, clear peak between 0.5 and 5 eV, but rises to 51 μm² per μm³ by 5 eV. The sphere's plasmon needs ε₁ near −3.5 and a small ε₂.", "From 4.61 eV to 4.90 eV, ε₁ is negative for one polarisation and positive for another, and that is the widest of several such stretches. But to count as hyperbolic it has to be larger in size than ε₂ in both, and no such range is 0.05 eV wide. Within that stretch it comes nearest at 4.72 eV, where ε is −0.56 + 9.9i across c and 0.98 + 10i along c."]}, "run_times": {"this_property": ["r²SCAN single point with independent-particle optics (8 atoms, 392 k-points, 196-point k-mesh for the optics, 141 bands, k·p interpolation between the k-points): 73 s on 4 vCPUs (AMD EPYC)."]}}